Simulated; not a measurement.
{"formula": "Ca3V2O8", "space_group": "R-3m", "property": "pair of antisites", "of": {"defect": "Ca and V on each other's sites", "charge": 0}, "method": {"name": "r²SCAN supercell, relaxed in a fixed cell", "program": "dft", "known_error": "It wasn't checked against measurement; in our tests larger cells changed it by up to 0.52 eV, and may change it by more where the two atoms aren't neighbours or leave their sites."}, "notes": ["Only the neutral defect was calculated, though in a crystal with a gap a charged one may cost less.", "An element's sites are numbered in the order in which the structure lists them.", "The remaining notes are on the crystal's structure and ground state.", "In our tests on thirteen oxides of pentavalent V, the gap in r²SCAN was from 13% narrower than the measured one to 30% wider, and more often wider."], "structure": {"cell": {"a": 5.523, "c": 18.821}, "sites": [["Ca", "3a", 0, 0, 0], ["Ca", "6c", 0, 0, 0.1962], ["V", "6c", 0, 0, 0.4038], ["O", "6c", 0, 0, 0.3145], ["O", "18h", 0.1642, 0.8358, 0.1005]], "relaxed_in": "r²SCAN", "starting_structure": "a calculated one from the Materials Project"}, "values": {"energy_to_exchange_two_nearby_atoms_eV": null}, "ground_state": {"method": "r²SCAN", "program": "dft", "energy_above_hull_meV_per_atom": 2, "magnetic_order": "none"}, "notes_on_the_results": {"notes": ["Its energy isn't settled. Of the 18 atoms over 5.2 Å away, it moves 5 by more than the 0.5 Å that is allowed. The largest such move is O's 0.87 Å, so the supercell may be too small for it, or the crystal unstable. The crystal itself has a lower form, into which the defect lets it relax. With both atoms back on their own sites, the supercell of 78 atoms relaxes to 13 meV per atom under the crystal, or 1.00 eV in all. There O has moved furthest, by 0.48 Å, and to within 0.1 Å the space group is P1. In a supercell of 78 atoms that repeats every 10.5 Å, the calculation gave 5.24 eV for the exchange of Ca2–V (3.43 Å). The swap is set against the supercell relaxed without it, which lies 1.00 eV under the undistorted crystal. A lone swap's energy in this crystal may be very different, so nothing here counts as a value. A learned potential (PET-OMat) finds the crystal itself ready to distort, as DFT does, so DFT started from the undistorted crystal. Other minima weren't looked for, and one may be lower."]}, "run_times": {"this_property": ["The learned potential PET-OMat, relaxations of a supercell with an antisite pair (78 atoms, 3 defect positions): 1.7 min on 16 vCPUs (AMD EPYC).", "r²SCAN relaxation in a fixed cell, 4 runs (78 atoms, 8 k-points): from 46 s (8 steps) to 1.8 min (20 steps) on 16 vCPUs (AMD EPYC), summing to 5.7 min.", "r²SCAN single point, 8 runs (78 atoms): from 30 s (18 k-points) to 46 s (8 k-points, spin-polarised) on 16 vCPUs (AMD EPYC), summing to 5.3 min.", "r²SCAN single point, 2 runs (13 atoms): 6 s (48 k-points) and 9 s (108 k-points) on 4 vCPUs (AMD EPYC).", "Together these used 3.4 vCPU-hours.", "Its runs, timed or not, include those on the perfect crystal."]}}